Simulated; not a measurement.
{"formula": "NbCoIr2", "space_group": "Amm2", "property": "Bader charges", "method": {"name": "r²SCAN, with Bader's analysis of the density", "program": "our DFT code", "known_error": "In our tests on over 100 crystals, our DFT code's and VASP's mean charges of an element differed by 0.01 e in the median, and by about 0.3 e at most, in perchlorates, where our DFT code's match a calculation with all the electrons."}, "notes": ["Sites are numbered by element in the order of the structure's list, and are given only where an element's atoms differ by 0.05 e or more.", "A Bader charge is not an oxidation state: in a salt it's usually smaller, and in an alloy it also counts how the atoms share the space.", "Our own script averages the atoms' charges, and gives any maximum of the density on a bond between two like atoms of a non-metal or metalloid to those atoms.", "Electrons between the atoms, as in an electride, count as an atom's unless the density has a maximum there.", "The values leave out spin–orbit coupling.", "The remaining notes are on the crystal's structure and ground state.", "r²SCAN puts the magnetic metals Cr, Fe and Co too low in energy beside many of their compounds, so one that has been made can seem unstable, most of all where that element is among its competing phases.", "r²SCAN can give a metal moments that are too large, or that the real one lacks, and can choose the wrong order."], "structure": {"cell": {"a": 4.37, "b": 5.495, "c": 9.427}, "sites": [["Nb", "2a", 0, 0, 0], ["Nb", "2b", 0.5, 0, 0.3296], ["Co", "4d", 0, 0.2449, 0.7488], ["Ir", "2a", 0, 0, 0.5014], ["Ir", "2b", 0.5, 0, 0.8283], ["Ir", "4e", 0.5, 0.2461, 0.5875]], "relaxed_in": "r²SCAN", "starting_structure": "a calculated one from the Open Quantum Materials Database"}, "values": {"mean_charges_e": {"Nb": 1.53, "Co": 0.06, "Ir": -0.79}, "charges_of_unlike_sites_e": {"Ir1": -0.83, "Ir2": -0.87, "Ir3": -0.74}, "mean_basin_volumes_Å3": {"Nb": 11.6, "Co": 11.3, "Ir": 16.8}}, "ground_state": {"method": "r²SCAN", "program": "our DFT code", "energy_above_hull_meV_per_atom": 10, "magnetic_order": "antiferromagnetic"}, "run_times": {"this_property": ["Our DFT code, r²SCAN single point with Bader charges (16 atoms, 392 k-points, spin-polarised): 3.0 min on 16 vCPUs (Intel Xeon)."]}}